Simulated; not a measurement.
{"fragment": "MoO(H2O)(NH)", "formula": "MoH3NO2", "face": "β-Mo₂N(001)", "about": "Part of a network of reactions for the thermal atomic layer deposition of Mo2N on itself. The slab was cut from the crystal at rev-vdW-DF2's lattice (a = 4.244, c = 7.987 Å), and is 10.3 Å thick, with its lowest 67% of atoms held and Mo and N outermost. In rev-vdW-DF2 it had the lowest surface energy of 12 endings with the film's own formula, of 8 low-index faces that aren't polar, each in its smallest cell. In rev-vdW-DF2's tests of this slab with Cl, CO and an adatom, a finer k-mesh than the energies' moved an energy of adsorption by up to 0.03 eV (1.3%), a wider cell (where the site was the same) by 0.01 eV (0.4%), and more held layers by 0.01 eV (0.6%), where the percentages are of those energies' mean size. In rev-vdW-DF2 3.5% of the bulk crystal's phonon modes are imaginary, down to 125i cm⁻¹, so it may distort, though this slab didn't. By that functional's static energies this ending would take up more N wherever the film is stable, so a lone fragment here binds to a face that would probably be partly covered. Vibrations are taken on a rigid slab, so by the reduced mass the stretch of a bond to one of its N, other than H's, can be a quarter or more too low. The film is taken to be this form of the crystal, though it may grow in another, or be amorphous.", "method": "Plane-wave PAW DFT. rev-vdW-DF2 made the structures and vibrations, from starts that learned potentials proposed, and r²SCAN+rVV10, optB88-vdW and RPBE are single points on those structures. optB88-vdW is close kin to rev-vdW-DF2, so their agreement shows little, and RPBE has no dispersion, so it binds large fragments too weakly. A star marks what is adsorbed. Each fragment is alone in its cell on a clean face, where a film that grows is crowded and rough. Energies are electronic, with no zero-point energy unless they say so. The slab is Mo72N36, with its lowest 72 atoms held, in a cell of 1.08 nm² by 27.5 Å, with a dipole correction. Its k-mesh is 2×2 shifted for structures and 3×3 shifted for energies, which are extrapolated from a Gaussian smearing of 0.2 eV. Each energy had a search for lower electronic states. rev-vdW-DF2's also tested for a magnet, and the other methods have spin only where it found one. Free molecules and solids were relaxed in rev-vdW-DF2 too, in cells and meshes of their own, and each method has one cutoff for them and the slab. Atoms count as bonded within 1.22 times the sum of their covalent radii plus 0.1 Å, and hollows of different stacking aren't told apart. Wavenumbers are with the slab held still, so by the reduced mass the stretch of a bond to one of its atoms is too low, by up to about half where that atom is much the lighter.", "search": "The learned potential PET-MAD relaxed 112 starts, which were made by docking it at random sites. It then tried 64 changes to the lowest. Another learned potential relaxed 144 more starts. DFT relaxed 5 of the proposed structures.", "known_errors": ["Against 9 binding energies of H, O and small molecules on Ru, Rh and Ir, derived from measurements, the mean absolute error was 0.33 eV (29% of the mean size) in rev-vdW-DF2, 0.49 (43%) in r²SCAN+rVV10, 0.33 (29%) in optB88-vdW and 0.29 (25%) in RPBE. In rev-vdW-DF2, all of them were too strong. RPBE's error is mostly that of NH₃ and two alkanes, which it binds too weakly or not at all. In rev-vdW-DF2, 7 differences between them of over 0.2 eV (0.61 on average) were 25% off, and 100% had the right sign. So rev-vdW-DF2 missed our pass mark (0.2 eV and 25%, with differences under 50% off and 85% right in sign). Trends between faces are barely tested. No measured case had a halogen, a precursor or a large ligand, or was on Mo or a compound.", "In all 26 whole reactions that were checked against tabulated enthalpies (of metal halides, carbonyls and RuO₄), all four methods put the way from the gaseous precursor to the film too far uphill, by a mean 1.6 to 1.9 eV a molecule (47% to 57% of the mean size). Their spread doesn't show this error, and how it's shared among the steps is unknown.", "A random 75 early fragments were searched again, about three times as hard and from another seed. In rev-vdW-DF2 that found a state over 0.1 eV lower (3% of a mean formation energy) in 6 of them, by at most 0.8 eV. The larger ones among them had had about 50 to 65 starts on PET-MAD, where later ones have 112."], "first_starts_that_became_something_else_on_PET-MAD": {"MoO(NH)* + H2O*": 25, "MoO(H2O)N* + H*": 1, "Mo(NH)(OH)* + OH*": 1}, "formation_energy_eV": {"reaction": "Mo(solid) + NH3(g) + 2 H2O(g) → MoO(H2O)(NH)* + 2 H2(g)", "rev-vdW-DF2": -2.19, "r²SCAN+rVV10": -2.33, "optB88-vdW": -2.38, "RPBE": -1.04, "range": "1.34 eV, 68% of their mean size (0.19 eV without RPBE)", "signs": "agree"}, "in_rev-vdW-DF2": {"bonded": "Mo to 4 Mo; N to 1 Mo; O to 1 Mo", "bonds_to_the_slab_Å": {"Mo1–Mo(s)": [2.65, 2.67, 2.74, 2.75], "N2–Mo(s)": [2.06], "O7–Mo(s)": [2.0]}, "own_bonds_Å": {"Mo1–N2": 1.91, "N2–H3": 1.02, "Mo1–O4": 2.29, "O4–H5": 0.99, "O4–H6": 0.97, "Mo1–O7": 1.91}, "bader_charge_e": -0.77, "bader_charges_e": {"Mo1": 1.04, "N2": -1.19, "H3": 0.36, "O4": -1.12, "H5": 0.6, "H6": 0.57, "O7": -1.04}, "work_function_eV": {"clean": 4.15, "with_it": 3.62}, "d_band_centre_of_the_bonded_atoms_when_clean_eV": -0.3, "largest_move_of_a_slab_atom_Å": 0.12, "wavenumbers_cm-1": "54 115 137 159 188 213 237 277 307 421 445 501 539 597 694 714 743 1549 3423 3462 3694", "poses_and_their_eV_above_it_on_the_structures_mesh": [["Mo to 4 Mo; N to 1 Mo; O to 1 Mo", 0.0], ["Mo to 4 Mo; N to 1 Mo; O to 1 Mo", 0.19], ["Mo to 4 Mo and 1 N; N to 2 Mo; O to 1 Mo", 0.53]], "structure_Å": "Mo1 0.00 0.00 1.50; N2 1.32 1.34 1.83; H3 1.82 1.89 2.53; O4 -0.16 -0.29 3.77; H5 -0.79 -1.05 3.66; H6 0.66 -0.66 4.14; O7 -1.35 -1.33 1.75; Mo(s) 1.51 1.52 -0.22; Mo(s) -1.51 -1.48 -0.24; Mo(s) 1.43 -1.41 -0.22; Mo(s) -1.42 1.46 -0.23"}, "run_times": ["a search for a fragment's poses with the learned potential PET-MAD (115 atoms): 1,104 s on 16 vCPUs (AMD EPYC).", "relaxations with a learned potential, and not DFT (115 atoms): 31 s on one shared H100.", "rev-vdW-DF2 relaxation of a slab, 6 runs (108 to 115 atoms): 56 to 809 s each on 16 vCPUs (AMD EPYC, Intel Xeon).", "rev-vdW-DF2 single point on a slab, with a search for lower electronic states, 3 runs (108 to 115 atoms): 31 to 1,487 s each on 16 vCPUs (AMD EPYC, Intel Xeon).", "r²SCAN+rVV10 single point on a slab, with a search for lower electronic states, 2 runs (108 to 115 atoms): 227 to 296 s each on 16 vCPUs (AMD EPYC).", "optB88-vdW single point on a slab, with a search for lower electronic states, 2 runs (108 to 115 atoms): 76 to 95 s each on 16 vCPUs (AMD EPYC, Intel Xeon).", "RPBE single point on a slab, with a search for lower electronic states, 2 runs (108 to 115 atoms): 122 to 174 s each on 16 vCPUs (Intel Xeon).", "rev-vdW-DF2 force constants of an adsorbate by finite differences in the DFT code, 2 runs (115 atoms): 1,017 to 1,231 s each on 16 vCPUs (Intel Xeon)."]}